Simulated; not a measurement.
{"formula": "V4CTe5", "space_group": "C2/m", "property": "Bader charges", "method": {"name": "r²SCAN+rVV10, with Bader's analysis of the density", "program": "our DFT code", "known_error": "In our tests on over 100 crystals, our DFT code's and VASP's mean charges of an element differed by 0.01 e in the median, and by about 0.3 e at most, in perchlorates, where our DFT code's match a calculation with all the electrons."}, "notes": ["Sites are numbered by element in the order of the structure's list, and are given only where an element's atoms differ by 0.05 e or more.", "A Bader charge is not an oxidation state: in a salt it's usually smaller, and in an alloy it also counts how the atoms share the space.", "Our own script averages the atoms' charges, and gives any maximum of the density on a bond between two like atoms of a non-metal or metalloid to those atoms.", "Electrons between the atoms, as in an electride, count as an atom's unless the density has a maximum there.", "The values leave out spin–orbit coupling.", "The remaining notes are on the crystal's structure and ground state.", "r²SCAN+rVV10 can give a metal moments that are too large, or that the real one lacks, and can choose the wrong order."], "values": {"mean_charges_e": {"V": 1.2, "C": -1.86, "Te": -0.59}, "charges_of_unlike_sites_e": {"Te1": -0.62, "Te2": -0.59, "Te3": -0.57}, "mean_basin_volumes_Å3": {"V": 10.5, "C": 12.5, "Te": 31.5}}, "structure": {"cell": {"a": 17.02, "b": 3.432, "c": 7.448, "beta": 102.99}, "sites": [["V", "4i", 0.1171, 0, 0.0607], ["V", "4i", 0.4992, 0, 0.1811], ["C", "2a", 0, 0, 0], ["Te", "2c", 0, 0, 0.5], ["Te", "4i", 0.3387, 0, 0.1681], ["Te", "4i", 0.342, 0, 0.6649]], "relaxed_in": "r²SCAN+rVV10", "starting_structure": "a calculated one from the Alexandria database"}, "ground_state": {"method": "r²SCAN+rVV10", "program": "our DFT code", "energy_above_hull_meV_per_atom": 183, "magnetic_order": "antiferromagnetic"}, "run_times": {"this_property": ["Our DFT code, r²SCAN+rVV10 single point with Bader charges (20 atoms, 225 k-points, spin-polarised): 2.0 min on 16 vCPUs (AMD EPYC)."]}}